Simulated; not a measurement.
{"material": "amorphous Pr₀.₉Sc₀.₁O₁.₅ on monolayer MoS₂", "family": "amorphous insulators on monolayer channels", "design": {"channel": "MoS2", "host": "Pr", "guest": "Sc", "share": 0.1, "nitrogen": 0}, "what": "one periodic stack of amorphous Pr₀.₉Sc₀.₁O₁.₅ and monolayer MoS₂, with two interfaces", "formula": "Mo12Pr36Sc4H8O64S24", "method": "A stack is periodic, with one perfect trigonal prismatic sheet of 12 formula units between the two faces of a film of the insulator. The film was melted and quenched alone by the learned potential PET-MAD, with every mass set to 25 u, and four hydrogens on each face, which extra anions balance (two H₂O in an oxide). Restraints kept it within 21 Å, the anions apart, and each hydrogen on an anion near its face. That potential, with D3's dispersion, laid the sheet on the film and set the stack's height. Then r²SCAN+rVV10 relaxed its atoms for up to about eight steps at Γ, and r²SCAN at one other k-point lined up the sheet and the film's middle by the potentials at their atoms. The insulator's edges are medians over 6 cells of the glass alone, which PET-MAD quenched and r²SCAN relaxed. They are from PBE0 with 1/ε∞ of exact exchange, in one snapshot of PET-MAD's zero-point and 300 K vibrations. The sheet is cut from the 2H crystal, as r²SCAN+rVV10 relaxes that. Its edges are the free sheet's in HSE06, each moved as spin–orbit coupling moves r²SCAN's. The code is our DFT code, but for the crystal, the spin–orbit shifts and the glass's ε∞, which are VASP's.", "check_against_measurements": {"summary": "This method failed its check, against 20 barriers for holes by photoemission on MoS₂ and WS₂ of one or more layers. A change of insulator was 1.31 eV off (root mean square), where 0.5 was allowed and predicting no change gives 1.28. The values were 1.0 eV off, and the worst, one each of TiO₂ and ZnO, 2.5 eV. Three changes of channel on silica were 0.95 eV off, against 0.57. Six conduction edges by internal photoemission were from 0.4 eV too low to 1.4 eV too high. These figures are from before hydrogen was tethered to the anions in the melt. The channel's gap, which the barrier for electrons subtracts, is unchecked, as are the density, the permittivity and the bonds.", "properties": {}}, "known_limit": "Where our DFT code holds a lanthanide's 4f shell in the core, it uses pslibrary's PAW files with an added f projector. That projector was set by agreement with VASP, so a repeat in VASP isn't wholly independent.", "caveats": ["The barriers rest on the dipoles of the film's faces, which the potential and the assumed amount of hydrogen set, and the standard errors leave that out. The potential feels no long-range field, and nothing keeps a film unpolarised. So a stack's barriers are for the film's middle, between faces whose own can differ by 2 eV. An insulator that is grown on a sheet may meet it quite differently, and its screening of the sheet's gap isn't included.", "A stack has a gap if r²SCAN gives it over 0.3 eV at its one k-point. The others are averaged in, and the mean is unsound if they are the majority.", "The learned potential treated Pr as La. DFT has Pr with its 4f shell in the core, so the edges leave out any 4f levels.", "By our own rule, a cell is partly crystallised if its cations' strongest Bragg peak is over half a perfect crystal's. Glassy ones have 0.15 to 0.4 of it, and some lie between.", "The hybrid's gaps of these glasses can miss those of real films by about 2 eV either way. Silica's is 9.9 eV against a measured 8.9 (Afanas'ev and Stesmans, 2000).", "The quick quench leaves defects in some films, such as molecules of water, or silicon with under four anions."], "this_stack": {"electron_barrier_ev": 3.075, "hole_barrier_ev": -0.208, "r2scan_gap_at_one_k_point_ev": 0.954}, "mean_of_all_stacks": {"electron_barrier_ev": 3.476, "hole_barrier_ev": -0.607, "percent_with_a_gap": 75.0}, "partly_crystallised": false, "strongest_bragg_peak_of_the_cations": 0.257, "closest_pair_across_without_hydrogen": {"atoms": "S–O", "angstrom": 2.84}, "hydrogens_on_no_anion": 0, "oxygens_with_two_or_more_hydrogens": 0, "quench_ps": 15.3, "structure_from_learned_potential": {"lattice_angstrom": [[11.0, 0.0, 0.0], [-5.5, 9.526, 0.0], [0.0, 0.0, 25.782]], "sites_fractional": [["Mo", 0.1599, 0.6531, 0.0525], ["S", 0.827, 0.3214, 0.9927], ["S", 0.8249, 0.3198, 0.1128], ["Mo", 0.3267, 0.9888, 0.0521], ["S", 0.9941, 0.6543, 0.9932], ["S", 0.9944, 0.6552, 0.1133], ["Mo", 0.1577, 0.1531, 0.0551], ["S", 0.8259, 0.8214, 0.9928], ["S", 0.8262, 0.8213, 0.1133], ["Mo", 0.3263, 0.489, 0.0547], ["S", 0.9938, 0.1558, 0.9946], ["S", 0.9903, 0.1535, 0.1144], ["Mo", 0.496, 0.8208, 0.0515], ["S", 0.1602, 0.4866, 0.9932], ["S", 0.1592, 0.4894, 0.1142], ["Mo", 0.4937, 0.3208, 0.0546], ["S", 0.1592, 0.9897, 0.9929], ["S", 0.1602, 0.9861, 0.114], ["Mo", 0.6596, 0.6541, 0.0532], ["S", 0.324, 0.3201, 0.9964], ["S", 0.3265, 0.3216, 0.1154], ["Mo", 0.8257, 0.9877, 0.0532], ["S", 0.4916, 0.6498, 0.9929], ["S", 0.4951, 0.6568, 0.1137], ["Mo", 0.6598, 0.1537, 0.0525], ["S", 0.3272, 0.8211, 0.9917], ["S", 0.3291, 0.8216, 0.1097], ["Mo", 0.8265, 0.4871, 0.0533], ["S", 0.4933, 0.1564, 0.9928], ["S", 0.4933, 0.152, 0.1129], ["Mo", 0.993, 0.8216, 0.0531], ["S", 0.6588, 0.4861, 0.9935], ["S", 0.6615, 0.4891, 0.1141], ["Mo", 0.9931, 0.3215, 0.0538], ["S", 0.6619, 0.9894, 0.9917], ["S", 0.659, 0.9871, 0.1128], ["O", 0.3027, 0.144, 0.4864], ["O", 0.2328, 0.3725, 0.4323], ["O", 0.2007, 0.5309, 0.82], ["O", 0.8778, 0.3952, 0.6483], ["Pr", 0.6749, 0.9756, 0.3698], ["O", 0.4719, 0.8557, 0.3259], ["O", 0.0443, 0.8775, 0.8158], ["O", 0.5005, 0.209, 0.2375], ["O", 0.8771, 0.4099, 0.2343], ["Pr", 0.5136, 0.9768, 0.8387], ["Pr", 0.728, 0.5211, 0.5026], ["O", 0.1276, 0.0919, 0.3823], ["Pr", 0.1113, 0.5937, 0.5054], ["Pr", 0.4532, 0.0535, 0.5005], ["O", 0.0222, 0.0357, 0.5361], ["O", 0.8611, 0.623, 0.698], ["Pr", 0.0178, 0.6424, 0.6299], ["O", 0.0986, 0.4775, 0.3332], ["Pr", 0.199, 0.2857, 0.5197], ["Pr", 0.8162, 0.8808, 0.5931], ["O", 0.8541, 0.6493, 0.8831], ["O", 0.9515, 0.6788, 0.4563], ["Sc", 0.0114, 0.9845, 0.3242], ["Pr", 0.3792, 0.2808, 0.7321], ["Pr", 0.2067, 0.0283, 0.5985], ["Pr", 0.5221, 0.7021, 0.4888], ["Pr", 0.079, 0.6686, 0.8457], ["O", 0.3605, 0.0666, 0.777], ["Pr", 0.0135, 0.2692, 0.8169], ["Pr", 0.3719, 0.9735, 0.2921], ["O", 0.6475, 0.6362, 0.8102], ["O", 0.7587, 0.763, 0.5076], ["O", 0.8693, 0.0645, 0.4384], ["O", 0.8, 0.4674, 0.3406], ["O", 0.0233, 0.3371, 0.538], ["O", 0.2249, 0.2735, 0.6085], ["O", 0.9033, 0.7973, 0.3568], ["Pr", 0.9634, 0.91, 0.4587], ["Pr", 0.2753, 0.6477, 0.7305], ["Pr", 0.4101, 0.5341, 0.8317], ["Pr", 0.8322, 0.4117, 0.7381], ["O", 0.3299, 0.6216, 0.5439], ["O", 0.8333, 0.868, 0.7406], ["O", 0.233, 0.6685, 0.4271], ["O", 0.6546, 0.2633, 0.5256], ["Pr", 0.0254, 0.3016, 0.64], ["O", 0.2349, 0.2613, 0.8001], ["O", 0.4329, 0.3701, 0.8841], ["O", 0.6145, 0.1044, 0.4312], ["Pr", 0.2577, 0.0806, 0.854], ["O", 0.6082, 0.4059, 0.4194], ["O", 0.7738, 0.047, 0.81], ["Pr", 0.0254, 0.6333, 0.3765], ["Pr", 0.7372, 0.0206, 0.7205], ["O", 0.9492, 0.2595, 0.7311], ["O", 0.5416, 0.4106, 0.6542], ["O", 0.2049, 0.8012, 0.5579], ["O", 0.5725, 0.9203, 0.5277], ["O", 0.3149, 0.5397, 0.2586], ["O", 0.6234, 0.187, 0.3281], ["Pr", 0.0504, 0.8584, 0.7285], ["Pr", 0.1383, 0.5862, 0.248], ["Pr", 0.6752, 0.5933, 0.352], ["Pr", 0.3451, 0.6208, 0.3558], ["Pr", 0.0252, 0.2709, 0.3807], ["O", 0.9964, 0.8563, 0.6309], ["O", 0.6237, 0.4891, 0.2701], ["O", 0.2599, 0.0732, 0.6844], ["Pr", 0.6662, 0.4026, 0.8558], ["O", 0.8791, 0.405, 0.8265], ["O", 0.4129, 0.4337, 0.3396], ["O", 0.5245, 0.1711, 0.869], ["O", 0.6105, 0.1511, 0.6957], ["O", 0.8963, 0.5488, 0.5574], ["O", 0.6189, 0.3939, 0.7669], ["Pr", 0.3555, 0.268, 0.4063], ["O", 0.1696, 0.7598, 0.3095], ["O", 0.2665, 0.8256, 0.6742], ["O", 0.4408, 0.0616, 0.5926], ["O", 0.8927, 0.0708, 0.3241], ["Sc", 0.4081, 0.0052, 0.7122], ["Pr", 0.8067, 0.1721, 0.5015], ["O", 0.8915, 0.3523, 0.4289], ["Sc", 0.7051, 0.3001, 0.3945], ["O", 0.3063, 0.8309, 0.2215], ["O", 0.5781, 0.7278, 0.3973], ["Pr", 0.8201, 0.8556, 0.8371], ["O", 0.0248, 0.0874, 0.8763], ["O", 0.8317, 0.0747, 0.6305], ["Pr", 0.6389, 0.2818, 0.619], ["O", 0.1864, 0.0746, 0.272], ["O", 0.4089, 0.5223, 0.7355], ["O", 0.2811, 0.8709, 0.8645], ["O", 0.4962, 0.4915, 0.5295], ["O", 0.2093, 0.5484, 0.6482], ["O", 0.5499, 0.7806, 0.8731], ["O", 0.0744, 0.6563, 0.7567], ["O", 0.481, 0.882, 0.7489], ["Sc", 0.6976, 0.3519, 0.276], ["Pr", 0.4194, 0.5088, 0.6146], ["Pr", 0.4013, 0.8173, 0.6009], ["Pr", 0.3936, 0.3893, 0.2529], ["O", 0.5895, 0.7415, 0.6376], ["Pr", 0.6603, 0.6269, 0.7205], ["H", 0.4983, 0.1945, 0.2004], ["H", 0.3593, 0.8498, 0.1898], ["H", 0.169, 0.0474, 0.236], ["H", 0.8602, 0.3761, 0.1988], ["H", 0.5364, 0.7737, 0.9101], ["H", 0.4273, 0.369, 0.9215], ["H", 0.0087, 0.1009, 0.9121], ["H", 0.8667, 0.6651, 0.9199]]}, "structure_after_r2scan": {"lattice_angstrom": [[11.0, 0.0, 0.0], [-5.5, 9.526, 0.0], [0.0, 0.0, 25.782]], "sites_fractional": [["Mo", 0.1553, 0.598, 0.051], ["S", 0.822, 0.2651, 0.9907], ["S", 0.82, 0.2647, 0.1121], ["Mo", 0.3214, 0.9312, 0.0504], ["S", 0.989, 0.5981, 0.9909], ["S", 0.9892, 0.5985, 0.1121], ["Mo", 0.1543, 0.0971, 0.0524], ["S", 0.8212, 0.7664, 0.9914], ["S", 0.8207, 0.7632, 0.112], ["Mo", 0.3218, 0.4319, 0.0511], ["S", 0.9875, 0.098, 0.993], ["S", 0.9878, 0.0982, 0.1131], ["Mo", 0.4882, 0.7644, 0.0507], ["S", 0.1541, 0.4302, 0.9905], ["S", 0.1558, 0.4327, 0.1123], ["Mo", 0.4885, 0.2641, 0.0507], ["S", 0.1539, 0.932, 0.9902], ["S", 0.1557, 0.9302, 0.1121], ["Mo", 0.6539, 0.5972, 0.0509], ["S", 0.3192, 0.2623, 0.9911], ["S", 0.3229, 0.2657, 0.1121], ["Mo", 0.8207, 0.9314, 0.0524], ["S", 0.4878, 0.5979, 0.9902], ["S", 0.4882, 0.5982, 0.1117], ["Mo", 0.6539, 0.0981, 0.0511], ["S", 0.3215, 0.7644, 0.9894], ["S", 0.3221, 0.7644, 0.1104], ["Mo", 0.8217, 0.4318, 0.0514], ["S", 0.4882, 0.0978, 0.9896], ["S", 0.4869, 0.0969, 0.1112], ["Mo", 0.9885, 0.7646, 0.0513], ["S", 0.6555, 0.4309, 0.9902], ["S", 0.6543, 0.4309, 0.1117], ["Mo", 0.988, 0.2653, 0.0522], ["S", 0.6561, 0.9323, 0.9906], ["S", 0.6528, 0.9311, 0.1121], ["O", 0.3121, 0.1578, 0.4886], ["O", 0.2482, 0.3927, 0.4372], ["O", 0.199, 0.549, 0.8174], ["O", 0.8798, 0.4167, 0.6448], ["Pr", 0.6892, 0.9748, 0.378], ["O", 0.4809, 0.8743, 0.3295], ["O", 0.0314, 0.885, 0.8167], ["O", 0.4988, 0.2155, 0.2355], ["O", 0.8749, 0.4225, 0.2357], ["Pr", 0.5087, 0.0099, 0.8268], ["Pr", 0.7344, 0.5392, 0.5035], ["O", 0.1222, 0.1062, 0.3887], ["Pr", 0.1301, 0.6008, 0.5105], ["Pr", 0.4609, 0.066, 0.5051], ["O", 0.0346, 0.0535, 0.5389], ["O", 0.8608, 0.6408, 0.6957], ["Pr", 0.0216, 0.6605, 0.6293], ["O", 0.1044, 0.4895, 0.3368], ["Pr", 0.2146, 0.2995, 0.5229], ["Pr", 0.8224, 0.8995, 0.5951], ["O", 0.8759, 0.6247, 0.8952], ["O", 0.9037, 0.6896, 0.4415], ["Sc", 0.0098, 0.0211, 0.3268], ["Pr", 0.386, 0.3005, 0.7319], ["Pr", 0.2082, 0.0387, 0.5983], ["Pr", 0.5324, 0.7158, 0.4945], ["Pr", 0.0801, 0.681, 0.8407], ["O", 0.3573, 0.0727, 0.7733], ["Pr", 0.0102, 0.2972, 0.8123], ["Pr", 0.3767, 0.9848, 0.2949], ["O", 0.6586, 0.6562, 0.814], ["O", 0.764, 0.7806, 0.5146], ["O", 0.8701, 0.0782, 0.4442], ["O", 0.8039, 0.4718, 0.3432], ["O", 0.0348, 0.3534, 0.5393], ["O", 0.2306, 0.2941, 0.6126], ["O", 0.8696, 0.8421, 0.3551], ["Pr", 0.9645, 0.9286, 0.4598], ["Pr", 0.2795, 0.6722, 0.7286], ["Pr", 0.4097, 0.5476, 0.8287], ["Pr", 0.83, 0.4293, 0.7343], ["O", 0.3373, 0.6309, 0.5477], ["O", 0.832, 0.8932, 0.7367], ["O", 0.228, 0.6733, 0.4288], ["O", 0.6585, 0.2787, 0.5289], ["Pr", 0.0298, 0.3226, 0.637], ["O", 0.2588, 0.2931, 0.8059], ["O", 0.4746, 0.4443, 0.8955], ["O", 0.6212, 0.1126, 0.433], ["Pr", 0.2429, 0.0821, 0.8485], ["O", 0.6092, 0.4162, 0.4246], ["O", 0.7634, 0.0743, 0.8045], ["Pr", 0.0263, 0.632, 0.3825], ["Pr", 0.7346, 0.0455, 0.7126], ["O", 0.9523, 0.2788, 0.7269], ["O", 0.5468, 0.4332, 0.6579], ["O", 0.2295, 0.832, 0.5524], ["O", 0.5781, 0.9355, 0.5315], ["O", 0.3124, 0.5534, 0.2594], ["O", 0.5704, 0.2126, 0.3343], ["Pr", 0.0517, 0.8733, 0.7258], ["Pr", 0.1305, 0.5963, 0.2562], ["Pr", 0.6857, 0.6084, 0.3607], ["Pr", 0.3526, 0.6371, 0.3595], ["Pr", 0.0318, 0.2938, 0.392], ["O", 0.9987, 0.8702, 0.6312], ["O", 0.6288, 0.5068, 0.2746], ["O", 0.2544, 0.092, 0.6852], ["Pr", 0.6699, 0.4344, 0.852], ["O", 0.8808, 0.4202, 0.8234], ["O", 0.4212, 0.4593, 0.3457], ["O", 0.5028, 0.1991, 0.8683], ["O", 0.6181, 0.1856, 0.6991], ["O", 0.9253, 0.5817, 0.5501], ["O", 0.6205, 0.4173, 0.7651], ["Pr", 0.3591, 0.2775, 0.4081], ["O", 0.1611, 0.7757, 0.3136], ["O", 0.253, 0.8432, 0.6715], ["O", 0.4477, 0.075, 0.6041], ["O", 0.9001, 0.1167, 0.3301], ["Sc", 0.4063, 0.0285, 0.7023], ["Pr", 0.8104, 0.1872, 0.5088], ["O", 0.8951, 0.3756, 0.4337], ["Sc", 0.6986, 0.3084, 0.3984], ["O", 0.3077, 0.8359, 0.2216], ["O", 0.5771, 0.7343, 0.4043], ["Pr", 0.8128, 0.8935, 0.8268], ["O", 0.0147, 0.1111, 0.8709], ["O", 0.8285, 0.1022, 0.623], ["Pr", 0.6405, 0.3052, 0.62], ["O", 0.2034, 0.1274, 0.2784], ["O", 0.4103, 0.5416, 0.7348], ["O", 0.2839, 0.887, 0.8636], ["O", 0.5042, 0.5046, 0.5351], ["O", 0.2151, 0.5751, 0.6466], ["O", 0.5341, 0.8084, 0.8621], ["O", 0.0737, 0.6719, 0.7524], ["O", 0.482, 0.9062, 0.7382], ["Sc", 0.6895, 0.3663, 0.28], ["Pr", 0.4214, 0.5271, 0.6179], ["Pr", 0.4069, 0.8319, 0.603], ["Pr", 0.393, 0.4006, 0.2624], ["O", 0.5968, 0.765, 0.641], ["Pr", 0.6629, 0.646, 0.7204], ["H", 0.4996, 0.2031, 0.1985], ["H", 0.3808, 0.834, 0.2016], ["H", 0.1971, 0.0957, 0.2431], ["H", 0.859, 0.3667, 0.2049], ["H", 0.496, 0.8013, 0.8965], ["H", 0.4226, 0.3463, 0.9052], ["H", 0.997, 0.1252, 0.9063], ["H", 0.8708, 0.7055, 0.9064]]}, "definitions": "The barrier for holes is the channel's valence edge less the insulator's, and that for electrons is the insulator's conduction edge less the channel's. By our own rule, the glass's valence edge passes over one filled level for every 20 anions, which in oxides usually puts it 0.2 to 0.7 eV under the highest, and with nitrogen can put it further. Its conduction edge passes over up to as many empty levels that are spread over fewer than ten atoms.", "run_times": ["r²SCAN and HSE06 on the channel in our DFT code, 2 runs (3 to 12 atoms): 8 to 30 s each on 16 vCPUs (AMD EPYC, Intel Xeon).", "melt, quench and vibrations of the glass with PET-MAD, 6 runs (95 atoms): 1,530 to 3,794 s each on 4 vCPUs (AMD EPYC).", "r²SCAN relaxation of the glass in our DFT code, 6 runs (95 atoms): 206 to 412 s each on 16 vCPUs (AMD EPYC).", "levels of the glass in our DFT code, once with HSE06 and twice with dielectric-dependent PBE0, 6 runs (95 atoms): 290 to 715 s each on 16 vCPUs (AMD EPYC, Intel Xeon).", "melt and quench of the film with PET-MAD, 16 runs (112 atoms): 1,298 to 3,862 s each on 4 vCPUs (AMD EPYC, Intel Xeon).", "relaxation of the sheet on the film with PET-MAD and D3, 16 runs (148 atoms): 189 to 588 s each on 4 vCPUs (AMD EPYC, Intel Xeon).", "r²SCAN+rVV10 relaxation of the stack in our DFT code, 16 runs (148 atoms): 79 to 340 s each on 16 vCPUs (AMD EPYC, Intel Xeon)."]}